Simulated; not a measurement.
{"material": "amorphous SiO₂/largely crystalline HfO₂ with an oxide layer of 50% Tm and 50% Y", "family": "dipole layers between amorphous silica and largely crystalline hafnia", "design": {"dopant": "Y", "codopant": "Tm", "share": 50}, "added_cations_1e14_per_cm2": {"Tm": 3.63, "Y": 3.63}, "method": "Learned potentials made this structure. NEP89 quenched the two films, and PET-MAD relaxed them, and then, with every mass set to 25 u, melted the middle of the stack at 5000 K, held it at 3200 K for 4.5 ps, cooled it to 1400 K in 9 ps and then to 100 K, and relaxed it. r²SCAN in our DFT code at 500 eV (PAW, Γ point, dipole correction) then relaxed it for up to 12 steps, towards 0.12 eV/Å. Atoms tagged 0 stayed where the potentials put them, and those tagged 2 moved as one body. The undoped stacks' and crystalline oxides' values were calculated beforehand in our DFT code, with the same PAW files. A threshold shift is the vacuum step of a blank, which is the same stack with a layer of HfO₂, less this stack's. The learned potential is poor for open 4f shells, so it melted Lu in place of Tm, and only the DFT relaxation tells the two apart. There Tm is trivalent, with its 4f electrons held in the core, so their levels are left out of the gap.", "check_against_measurements": "This method missed its check: for six elements, differences between mean shifts were 0.32 V off, where 0.25 was allowed and predicting no change gives 0.44. That supports a large change's direction, and not its size. The other quantities are unchecked. No measured shift was compared for Tm. Measured with Y alone, in other stacks: −0.14 V for 0.1 nm of its oxide, and −0.22 V for 0.7 nm (Zheng et al., IEEE Transactions on Electron Devices, 2022).", "limits": "There is no silicon channel, gate metal or fixed charge, and the layer was put at the interface by hand. The potentials have no explicit long-range electrostatics. PET-MAD's energies favour large dipoles more than r²SCAN's do, so it probably exaggerates differences between layers. The slab's free faces can set its gap. The melt's height is fixed by an assumed volume for each oxide, which the added thickness mostly repeats.", "note": "This is one small glass. Its step scatters from glass to glass by 0.6 to 1.2 V, depending on the layer, so only the mean of many is a prediction. A state's shares are as our DFT code divides it among the atoms, and another division would give other shares.", "caution": "Some of these results are doubtful; see the notes after them.", "zero_of_the_shifts": "The blank only adds HfO₂ to HfO₂, which should shift nothing, yet its vacuum step lies 0.26 ± 0.05 V from that of the stack with no layer, for an unknown cause. So the zero of these shifts is unsure by about that much, and those from the blank were mostly more negative than the measured ones.", "threshold_shift_of_all_cells_V": {"mean": -0.305, "standard_error": 0.077, "cells": 127, "mean_from_the_stack_with_no_layer": -0.043}, "r2SCAN": {"vacuum_step_hafnia_less_silica_eV": -1.208, "slab_gap_eV": 4.239, "highest_filled_state_shares": {"Si": 0.0, "O": 0.95, "Hf": 0.05, "Y": 0.0, "Tm": 0.0}, "lowest_empty_state_shares": {"Si": 0.0, "O": 0.39, "Hf": 0.59, "Y": 0.0, "Tm": 0.01}, "threshold_shift_V": -0.265, "largest_force_left_eV_per_angstrom": 1.28, "dopants": {"Tm": {"effective_coordination_number": 5.34, "oxygen_bond_angstrom": 2.23, "share_of_its_oxygens_on_Si": 0.35, "share_of_its_oxygens_on_Hf": 0.65}, "Y": {"effective_coordination_number": 5.01, "oxygen_bond_angstrom": 2.238, "share_of_its_oxygens_on_Si": 0.79, "share_of_its_oxygens_on_Hf": 0.42}}, "Si_O_Si_bridges": 39, "oxygens_on_one_Si": 18, "O_O_bonds": 0}, "structure_from_the_learned_potentials": {"cell_angstrom": [10.5, 10.5, 29.0], "elements": "Si Si O O O O O Si O O Si O O O Si O O O Si O O Si Si O O O O Si O O O O Si O Si O Si O Si O O O O O Si O Si Si Si O O Si Si O O O O O O Si O O O O O Si O Si Si O Si O O O O Hf O Hf Hf Hf O O O O O O Hf Hf Hf O O O Hf Hf Hf O O O O O Hf O O O O Hf Hf O O Hf O Hf O O O Hf Hf O O O Hf Hf O O Hf O Hf Hf O Hf O Hf O O O O O O O O O O O O O O O Y O O O Y O Tm O Tm O Tm O Y Y O Tm O", "tags": "00011101010000001100100100011011000111101101111110000000010110110001011022212212211211211212211211212222111122221212121212111122212211111111222211111111111111111111", "positions_angstrom": [[7.484, 8.54, 6.164], [7.099, 0.85, 6.153], [1.597, 6.34, 5.822], [4.711, 8.745, 12.657], [3.324, 0.468, 13.675], [0.364, 0.508, 11.123], [4.735, 9.194, 8.831], [1.265, 7.971, 10.989], [6.748, 2.186, 5.287], [7.984, 1.542, 14.226], [2.865, 2.581, 6.29], [6.34, 3.605, 7.397], [8.898, 7.745, 6.211], [1.711, 3.65, 5.853], [1.023, 4.974, 6.464], [5.766, 0.5, 7.053], [5.321, 4.051, 12.091], [8.484, 4.733, 12.278], [5.43, 6.338, 5.928], [4.28, 2.982, 5.649], [7.217, 2.076, 11.126], [6.027, 9.98, 8.303], [9.657, 0.68, 7.983], [10.041, 2.799, 11.311], [5.428, 6.012, 7.543], [2.886, 7.628, 7.779], [1.308, 4.886, 8.066], [4.757, 10.23, 13.319], [1.533, 6.526, 10.274], [9.919, 5.189, 6.272], [6.59, 0.136, 9.699], [1.199, 8.959, 15.036], [6.574, 5.019, 8.18], [10.076, 2.051, 8.778], [5.82, 3.424, 5.856], [1.936, 2.45, 10.182], [5.91, 1.262, 10.712], [10.131, 8.157, 11.066], [1.032, 7.623, 14.106], [6.456, 7.503, 5.498], [4.587, 1.845, 9.964], [9.922, 5.092, 10.041], [7.07, 8.876, 7.713], [1.768, 6.359, 14.774], [5.106, 4.95, 10.803], [6.389, 4.886, 9.765], [9.871, 4.37, 11.497], [5.852, 7.67, 12.194], [8.766, 0.162, 14.49], [3.097, 2.569, 7.889], [2.08, 8.963, 5.693], [1.762, 10.338, 6.523], [2.645, 7.499, 6.174], [8.332, 1.097, 7.173], [2.472, 10.2, 7.967], [7.482, 9.965, 5.353], [10.321, 6.966, 8.223], [2.363, 8.87, 10.158], [4.007, 6.961, 5.485], [0.572, 5.857, 9.161], [6.636, 7.126, 13.563], [2.395, 1.121, 5.769], [9.363, 10.011, 8.999], [3.828, 4.345, 9.924], [0.201, 0.15, 6.853], [9.241, 6.435, 7.101], [7.943, 5.784, 7.793], [0.398, 1.896, 10.251], [3.154, 8.936, 8.701], [1.625, 8.166, 12.622], [3.361, 2.834, 9.47], [5.884, 4.93, 5.2], [5.662, 4.204, 21.783], [5.665, 7.704, 21.777], [8.19, 0.711, 21.977], [8.256, 7.78, 18.874], [8.187, 7.709, 21.974], [4.406, 0.704, 23.36], [0.792, 7.704, 19.705], [9.656, 4.206, 23.372], [2.936, 7.701, 21.967], [8.255, 2.035, 16.942], [1.832, 5.975, 20.125], [0.415, 0.717, 21.779], [4.355, 7.382, 15.998], [9.768, 6.457, 19.159], [4.407, 4.202, 23.366], [0.027, 9.225, 16.765], [6.628, 1.193, 15.993], [5.696, 2.456, 23.74], [0.804, 0.396, 17.677], [0.412, 4.204, 21.789], [9.656, 7.707, 23.361], [3.32, 7.01, 17.534], [1.922, 4.162, 19.215], [3.256, 2.45, 23.795], [7.069, 9.018, 20.05], [2.075, 5.255, 17.551], [0.448, 9.459, 23.723], [10.179, 0.42, 15.302], [1.824, 9.455, 22.256], [0.414, 7.703, 21.779], [2.94, 0.707, 21.97], [3.257, 9.452, 23.781], [6.553, 7.789, 17.833], [8.414, 3.037, 18.643], [5.78, 4.456, 19.502], [9.198, 1.489, 19.573], [8.506, 5.962, 23.794], [9.659, 0.708, 23.364], [5.667, 0.714, 21.781], [1.82, 2.454, 22.269], [9.25, 9.969, 13.121], [5.695, 9.455, 23.728], [0.006, 4.241, 15.573], [7.072, 5.957, 22.266], [3.503, 2.227, 14.958], [8.187, 4.208, 21.986], [3.279, 4.021, 14.372], [3.257, 5.957, 23.792], [5.437, 7.824, 19.644], [7.074, 9.459, 22.264], [6.931, 2.833, 20.055], [7.898, 9.896, 15.654], [0.335, 0.568, 19.672], [1.719, 2.156, 19.871], [4.405, 7.702, 23.356], [1.82, 5.952, 22.268], [8.509, 9.458, 23.792], [1.381, 4.462, 14.155], [0.446, 5.959, 23.74], [7.072, 2.458, 22.271], [4.53, 6.079, 18.897], [1.38, 2.231, 14.315], [5.276, 1.041, 17.374], [9.167, 7.71, 16.898], [9.83, 9.146, 18.995], [3.852, 8.578, 18.725], [3.894, 3.45, 19.102], [1.632, 9.48, 20.185], [8.508, 2.457, 23.8], [5.696, 5.956, 23.732], [0.448, 2.454, 23.743], [2.936, 4.203, 21.983], [5.452, 0.663, 12.176], [0.569, 4.942, 12.423], [2.628, 2.178, 16.769], [8.681, 6.964, 12.477], [5.572, 10.123, 14.724], [7.175, 8.301, 11.422], [5.075, 6.531, 11.304], [6.969, 3.119, 12.975], [9.968, 7.248, 14.075], [10.497, 5.782, 17.093], [7.073, 4.44, 18.038], [0.343, 2.228, 16.388], [10.442, 3.777, 18.268], [8.75, 9.891, 10.9], [6.877, 6.187, 20.109], [6.291, 8.111, 15.636], [1.054, 0.216, 13.318], [5.541, 2.427, 14.828], [3.61, 1.438, 18.512], [1.296, 7.789, 17.625]]}, "structure_after_r2SCAN": {"cell_angstrom": [10.5, 10.5, 29.0], "elements": "Si Si O O O O O Si O O Si O O O Si O O O Si O O Si Si O O O O Si O O O O Si O Si O Si O Si O O O O O Si O Si Si Si O O Si Si O O O O O O Si O O O O O Si O Si Si O Si O O O O Hf O Hf Hf Hf O O O O O O Hf Hf Hf O O O Hf Hf Hf O O O O O Hf O O O O Hf Hf O O Hf O Hf O O O Hf Hf O O O Hf Hf O O Hf O Hf Hf O Hf O Hf O O O O O O O O O O O O O O O Y O O O Y O Tm O Tm O Tm O Y Y O Tm O", "tags": "00011101010000001100100100011011000111101101111110000000010110110001011022212212211211211212211211212222111122221212121212111122212211111111222211111111111111111111", "positions_angstrom": [[7.484, 8.54, 6.164], [7.099, 0.85, 6.153], [1.597, 6.34, 5.822], [4.834, 8.716, 12.492], [3.557, 0.403, 13.639], [0.247, 0.485, 11.116], [4.735, 9.194, 8.831], [1.292, 7.962, 10.894], [6.748, 2.186, 5.287], [7.867, 1.385, 13.753], [2.865, 2.581, 6.29], [6.34, 3.605, 7.397], [8.898, 7.745, 6.211], [1.711, 3.65, 5.853], [1.023, 4.974, 6.464], [5.766, 0.5, 7.053], [5.275, 4.084, 12.062], [8.728, 4.851, 12.352], [5.43, 6.338, 5.928], [4.28, 2.982, 5.649], [7.174, 2.272, 10.931], [6.027, 9.98, 8.303], [9.657, 0.68, 7.983], [10.091, 2.84, 11.329], [5.428, 6.012, 7.543], [2.886, 7.628, 7.779], [1.308, 4.886, 8.066], [4.943, 10.182, 13.174], [1.636, 6.548, 10.18], [9.919, 5.189, 6.272], [6.648, 0.162, 9.652], [1.246, 9.099, 14.794], [6.574, 5.019, 8.18], [10.076, 2.051, 8.778], [5.82, 3.424, 5.856], [1.937, 2.332, 10.196], [5.948, 1.33, 10.618], [10.17, 8.092, 10.956], [1.2, 7.68, 14.0], [6.456, 7.503, 5.498], [4.559, 1.787, 9.921], [10.004, 5.113, 10.068], [7.07, 8.876, 7.713], [2.102, 6.477, 14.596], [5.037, 4.924, 10.74], [6.354, 4.87, 9.752], [10.072, 4.423, 11.537], [5.87, 7.562, 11.962], [8.764, 0.1, 14.027], [3.097, 2.569, 7.889], [2.08, 8.963, 5.693], [1.762, 10.338, 6.523], [2.645, 7.499, 6.174], [8.332, 1.097, 7.173], [2.472, 10.2, 7.967], [7.482, 9.965, 5.353], [10.321, 6.966, 8.223], [2.377, 8.926, 10.145], [4.007, 6.961, 5.485], [0.602, 5.872, 9.145], [6.685, 6.971, 13.29], [2.395, 1.121, 5.769], [9.419, 9.951, 8.92], [3.769, 4.29, 9.896], [0.201, 0.15, 6.853], [9.241, 6.435, 7.101], [7.943, 5.784, 7.793], [0.359, 1.878, 10.261], [3.154, 8.936, 8.701], [1.686, 8.174, 12.494], [3.333, 2.778, 9.464], [5.884, 4.93, 5.2], [5.451, 4.142, 21.149], [5.453, 7.642, 21.143], [7.978, 0.648, 21.343], [8.038, 7.664, 18.507], [7.976, 7.647, 21.34], [4.194, 0.642, 22.726], [0.697, 7.62, 19.069], [9.444, 4.144, 22.738], [2.724, 7.639, 21.334], [8.295, 2.099, 16.418], [1.696, 5.889, 19.503], [0.204, 0.655, 21.145], [4.47, 7.262, 15.436], [9.616, 6.377, 18.685], [4.196, 4.14, 22.732], [-0.352, 9.117, 16.254], [6.659, 1.211, 15.606], [5.484, 2.394, 23.106], [0.366, 0.305, 17.046], [0.2, 4.142, 21.155], [9.444, 7.645, 22.727], [3.161, 6.879, 16.739], [1.803, 4.073, 18.589], [3.045, 2.388, 23.161], [6.778, 9.003, 19.505], [1.911, 5.135, 16.944], [0.236, 9.397, 23.089], [10.231, 0.62, 14.455], [1.613, 9.393, 21.622], [0.202, 7.641, 21.145], [2.728, 0.645, 21.336], [3.046, 9.39, 23.147], [6.344, 7.767, 17.426], [8.336, 3.068, 18.154], [5.621, 4.409, 18.879], [9.001, 1.463, 19.036], [8.295, 5.9, 23.16], [9.448, 0.646, 22.73], [5.455, 0.652, 21.147], [1.609, 2.392, 21.635], [8.837, 9.417, 12.917], [5.484, 9.393, 23.094], [0.066, 4.227, 15.073], [6.86, 5.895, 21.632], [3.666, 2.194, 15.049], [7.976, 4.145, 21.352], [3.537, 4.053, 14.707], [3.046, 5.895, 23.158], [5.13, 7.741, 19.028], [6.863, 9.397, 21.63], [6.738, 2.773, 19.438], [8.242, 9.925, 15.46], [0.104, 0.473, 19.063], [1.545, 2.057, 19.314], [4.193, 7.64, 22.722], [1.608, 5.889, 21.634], [8.297, 9.396, 23.158], [1.73, 4.488, 14.07], [0.235, 5.897, 23.106], [6.86, 2.396, 21.637], [4.368, 5.988, 18.183], [1.757, 2.302, 14.075], [4.94, 1.256, 16.682], [8.75, 7.52, 16.479], [9.625, 9.048, 18.463], [3.533, 8.414, 18.056], [3.792, 3.385, 18.681], [1.474, 9.445, 19.549], [8.297, 2.395, 23.166], [5.484, 5.894, 23.098], [0.236, 2.392, 23.109], [2.725, 4.141, 21.349], [5.603, 0.616, 12.037], [0.911, 4.902, 12.308], [2.398, 2.117, 16.689], [8.785, 7.091, 12.491], [5.853, 10.027, 14.516], [7.166, 8.1, 11.114], [4.923, 6.512, 11.156], [7.069, 3.286, 12.796], [10.169, 7.152, 14.19], [10.231, 5.766, 16.57], [6.961, 4.391, 17.434], [0.257, 2.208, 15.914], [10.302, 3.743, 17.751], [8.622, 9.746, 10.733], [6.679, 6.129, 19.516], [6.42, 7.961, 15.313], [1.387, 0.262, 13.082], [5.684, 2.456, 14.499], [3.525, 1.343, 18.331], [0.988, 7.618, 17.013]]}, "notes_on_the_results": {"known_limit": "Where our DFT code holds a lanthanide's 4f shell in the core, it uses pslibrary's PAW files with an added f projector. That projector was set by agreement with VASP, so a repeat in VASP isn't wholly independent. "}, "run_times": ["melt and quench of 2 cells with the learned potential PET-MAD, 64 runs (164 atoms): 2,358 to 5,002 s each on 4 vCPUs (AMD EPYC, Intel Xeon).", "r²SCAN relaxation in our DFT code, 128 runs (164 atoms): 153 to 1,364 s each on 16 vCPUs (AMD EPYC, Intel Xeon).", "HSE06 single point in our DFT code, 4 runs (164 atoms): 832 to 1,126 s each on 16 vCPUs (AMD EPYC, Intel Xeon)."]}